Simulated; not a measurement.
{"formula": "Zr2Ir3Al9", "space_group": "Cmcm", "property": "relaxed structure and formation energy", "method": {"name": "r²SCAN", "program": "dft", "known_error": "On alloys and other crystals with few anions or none in our tests, it missed measured formation enthalpies by 0.05 eV per atom and volumes by 1.5% on average. Its competing phases and elements may have used any of our builds. Put on one zero, their energies agreed within 0.13 meV per atom in nine of ten, but about one magnetic run in fifty ended in another state."}, "notes": ["A learned potential took the relaxation's first steps, and DFT finished it. No distortion of lower symmetry was looked for, except any that an order of spins or orbitals brings, so the crystal may be unstable against one.", "The values with spin–orbit coupling rest on a further run, with no atom moved. All the others leave it out.", "The hull is built from a list of measured and predicted phases of these elements, in the same method. Most of those were relaxed by a learned potential and then loosely by DFT, which in a few left the potential's cell as it was.", "In our tests the cohesive energies of 22 transition metals missed by 0.4 eV per atom on average, and a compound carries its elements' errors in proportion.", "The states at the Fermi level are averaged over about 0.1 eV.", "A label such as Ir1 counts that element's sites, in the structure's order.", "The formation energy is relative to ω-Zr (lower in r²SCAN than its usual form), fcc Ir and fcc Al.", "Our list of phases has no other structure of this formula, so none was compared."], "values": {"formation_energy_eV_per_atom": -0.897, "energy_above_hull_meV_per_atom": 0, "cohesive_energy_eV_per_atom": 5.55, "band_gap_eV": 0.0, "states_at_fermi_level_per_eV_per_atom": 0.1, "unenhanced_sommerfeld_coefficient_mJ_per_K2_per_mol_of_atoms": 0.25, "density_g_per_cm3": 7.54, "volume_Å3_per_atom": 15.76, "magnetic_order": "none", "formation_energy_with_spin_orbit_eV_per_atom": -0.888, "band_gap_with_spin_orbit_eV": 0.0, "states_at_fermi_level_with_spin_orbit_per_eV_per_atom": 0.11, "dimensions_of_bonding": 3, "is_polar": false, "nearest_neighbours_Å": {"Ir–Al": 2.48, "Zr–Al": 2.97}, "neighbours": {"Zr": "11 Al at 2.97 to 3.10 Å and 6 Ir (2 at 3.34, 2 at 3.38 and 2 at 3.39 Å)", "Ir1 and Ir2": "8 Al at 2.48 to 2.60 Å and 4 Zr at 3.34 to 3.39 Å", "Al1 and Al3": "2 Ir at 2.48 Å, 6 Al at 2.71 to 2.80 Å and 2 Zr at 2.97 to 3.10 Å", "Al2": "3 Ir (1 at 2.53 and 2 at 2.60 Å), 5 Al (1 at 2.70, 2 at 2.77 and 2 at 2.80 Å) and 2 Zr at 3.00 Å", "Al4": "3 Ir (1 at 2.49, 1 at 2.58 and 1 at 2.59 Å), 6 Al (5 at 2.71 to 2.85 and 1 at 3.20 Å) and 3 Zr (1 at 2.97 and 2 at 2.99 Å)"}, "lowest_mixture_of_other_formulas": [{"formula": "Zr6Ir7Al16", "space_group": "Fm-3m", "share_of_atoms": 0.478, "formation_energy_eV_per_atom": -0.943, "structure_is_from": "the Materials Project"}, {"formula": "Ir2Al5", "space_group": "P6_3/mmc", "share_of_atoms": 0.346, "formation_energy_eV_per_atom": -0.814, "structure_is_by_analogy": true}, {"formula": "ZrAl3", "space_group": "I4/mmm", "share_of_atoms": 0.176, "formation_energy_eV_per_atom": -0.525, "structure_is_from": "the Materials Project"}], "energy_above_that_mixture_meV_per_atom": -72}, "structure": {"cell": {"a": 12.867, "b": 7.463, "c": 9.191}, "sites": [["Zr", "8g", 0.1609, 0.1675, 0.25], ["Ir", "4a", 0, 0, 0], ["Ir", "8e", 0.3272, 0, 0], ["Al", "4c", 0, 0.8751, 0.25], ["Al", "8f", 0, 0.3323, 0.0553], ["Al", "8g", 0.107, 0.5541, 0.25], ["Al", "16h", 0.1681, 0.1666, 0.5757]], "relaxed_in": "r²SCAN", "before_relaxation": {"source": "a guess, made by putting other elements into another crystal's structure, and relaxing or resizing it with learned potentials", "space_group": "Cmcm", "cell": {"a": 12.886, "b": 7.465, "c": 9.215}, "sites": [["Zr", "8g", 0.162, 0.1675, 0.25], ["Ir", "4a", 0, 0, 0], ["Ir", "8e", 0.3282, 0, 0], ["Al", "4c", 0, 0.877, 0.25], ["Al", "8f", 0, 0.3315, 0.0561], ["Al", "8g", 0.1067, 0.555, 0.25], ["Al", "16h", 0.1682, 0.1664, 0.5735]]}}, "notes_on_the_results": {"notes": ["The relaxed crystal is itself among the listed phases, one built by analogy with a form of Sm₂Ir₃Al₉.", "No lower state came from starting with parallel spins.", "It has no gap, as the valence and conduction bands overlap, by at least 0.34 eV.", "With spin–orbit coupling it has no gap, as the valence and conduction bands overlap by at least 0.19 eV. Without it there is none, as they overlap by at least 0.34 eV. The two overlaps come from different k-points, so a change in them needn't all be the coupling's."]}, "run_times": {"relaxation_and_ground_state": ["The learned potential PET-MAD, first guess at the structure, which DFT may not use (28 atoms): 10 s on 4 vCPUs (AMD EPYC).", "r²SCAN single point, 2 runs (28 atoms): 18 s (72 k-points, light settings) and 26 s (3×3×3 k-mesh, spin-polarised) on 4 vCPUs (AMD EPYC).", "r²SCAN single point, 3 runs (28 atoms): from 10 s (72 k-points, spin-polarised, light settings) to 13 s (192 k-points) on 16 vCPUs (AMD EPYC), summing to 35 s.", "r²SCAN relaxation (28 atoms, 96 k-points, 5 steps): 20 s on 16 vCPUs (AMD EPYC).", "r²SCAN single point with band energies, 3 runs (28 atoms, 135 k-points): from 12 s (bands at 13 k-points) to 30 s (bands at 106 k-points) on 16 vCPUs (AMD EPYC), summing to 56 s.", "r²SCAN single point with density of states (28 atoms, 48 k-points, 384-point k-mesh for the density of states): 22 s on 16 vCPUs (AMD EPYC).", "r²SCAN+SOC single point with density of states (28 atoms, 48 k-points, 384-point k-mesh for the density of states): 46 s on 16 vCPUs (AMD EPYC).", "r²SCAN+SOC single point with band energies (28 atoms, 48 k-points, bands at 11 k-points): 27 s on 16 vCPUs (AMD EPYC).", "Together these used 59 vCPU-minutes."]}}